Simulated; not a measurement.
{"formula": "Nb5Au2", "space_group": "I4/mmm", "property": "Mössbauer parameters", "of": {"nucleus": "197Au"}, "method": {"name": "r²SCAN", "program": "dft", "known_error": "Those of linear gold(I) were 11 to 38% too small, and those of square-planar gold(III) up to 1.9 mm/s off, most of all where the measured one is near zero."}, "notes": ["Spin–orbit coupling is left out, which can move the gradients at and beside Au. In our tests it moved some heavy elements' by next to nothing, and Bi's in Bi₂Se₃ by over half.", "The line was fitted to shifts from −1.47 to +2.45 mm/s, so one outside that range may be further off."], "values": {"sites": {"Au": {"isomer_shift_mm_per_s": null, "quadrupole_splitting_mm_per_s": -1.14, "Vzz_1e21_V_per_m2": -10.7, "asymmetry": 0, "Vzz_axis": "along c (towards a neighbouring Nb)"}}}, "structure": {"cell": {"a": 3.375, "c": 21.953}, "sites": [["Nb", "2a", 0, 0, 0], ["Nb", "4e", 0, 0, 0.1443], ["Nb", "4e", 0, 0, 0.4254], ["Au", "4e", 0, 0, 0.2859]], "relaxed_in": "r²SCAN", "starting_structure": "a calculated one from the Alexandria database"}, "ground_state": {"method": "r²SCAN", "program": "dft", "energy_above_hull_meV_per_atom": 32, "magnetic_order": "none"}, "notes_on_the_results": {"notes": ["The parameters are for atoms at rest. Velocities are for the γ ray of 77.3 keV. The splitting has the sign of eQVzz, for the ground level's tabulated quadrupole moment Q of +547 mb (Stone, IAEA, INDC(NDS)-0833, 2021).", "At Au the isomer shift comes out as +4.00 mm/s.", "By Löwdin's projections in the DFT code, Au's d orbitals hold 9.57 electrons, and dxy + dx²−y² − (dxz + dyz)/2 − dz² is +0.03, with z along the axis of Vzz. These counts move charge from anions to cations, so they compare only between sites with like neighbours, and to about 0.03 electron. A positive imbalance makes Vzz more positive, but uneven p orbitals, which aren't counted, often outweigh it.", "The isomer shift is against a source in Pt, from the density at the nucleus by a straight line that is fitted to the measured shifts of 12 sites. It misses those by nearly a fifth of their range, so the shift isn't given as a value."]}, "run_times": {"this_property": ["r²SCAN single point with electric field gradients (7 atoms, 3,125 k-points): 2.0 min on 4 vCPUs (Intel Xeon).", "r²SCAN single point with electric field gradients on a coarser k-mesh as a check (7 atoms, 1,600 k-points): 62 s on 4 vCPUs (Intel Xeon).", "r²SCAN single point (7 atoms, 675 k-points): 8 s on 4 vCPUs (AMD EPYC).", "Together these used 13 vCPU-minutes."]}}